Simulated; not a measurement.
{"formula": "La6C2N", "space_group": "C2/m", "property": "magnetic ground state among collinear orders", "method": {"name": "r²SCAN+rVV10", "program": "dft", "known_error": "On metals with no moment on V to Ni or in an f shell in our tests, it told rightly whether a magnet has a net moment or is an antiferromagnet in 4 of 7, gave moments to 7 of 18 that have no magnetic order, and made weak magnets' moments several times too large. Its competing phases and elements may have used one too. Put on one zero, their energies agreed within 0.13 meV per atom in nine of ten, but about one magnetic run in fifty ended in another state."}, "notes": ["The moments are spins alone, and a site's is that within a sphere whose radius is about 0.4 of its atom's shortest bond.", "A label such as La3 counts that element's sites, in the structure's order.", "The polarisation is averaged over about 0.1 eV."], "caution": "Some of these results are doubtful; see the notes after them.", "values": {"magnetic_order": "ferromagnetic", "kind_of_order_is_decided_in_this_method": false, "net_moment_μB_per_formula_unit": 0.71, "magnetisation_T": 0.034, "site_moments_μB": {"La3": 0.05}, "spin_polarisation_at_fermi_level_percent": 2, "list_of_orders": [{"order": "parallel spins", "energy_meV_per_magnetic_atom": 0}, {"order": "no moments", "energy_meV_per_magnetic_atom": 15.6}]}, "structure": {"cell": {"a": 18.293, "b": 3.713, "c": 7.639, "beta": 110.73}, "sites": [["La", "4i", 0.1463, 0, 0.0858], ["La", "4i", 0.183, 0, 0.5809], ["La", "4i", 0.4856, 0, 0.7586], ["C", "4i", 0.336, 0, 0.6672], ["N", "2a", 0, 0, 0]], "relaxed_in": "r²SCAN+rVV10", "starting_structure": "a calculated one from the Alexandria database"}, "ground_state": {"method": "r²SCAN+rVV10", "program": "dft", "energy_above_hull_meV_per_atom": 3}, "notes_on_the_results": {"notes": ["By their coarse meshes of k-points, the list's energies can be several meV off.", "The magnetic order is undecided, since a rougher run with opposed spins, which are slight within the atomic spheres, ended near or below parallel spins and wasn't followed up. The values are for the lowest of the other states. The pairs that N bridges at over 140° are La–N–La at 5.04 Å (180°) and 5.13 Å (180°). DFT often gives a metal weak moments that the real one lacks, so this one's may not be real.", "No state is clearly lower than this one, of those found from seven collinear starts. The list's distances and energies, per magnetic atom, are from rougher runs with fewer k-points, on the structure relaxed from parallel spins. Most of the moment lies outside the spheres of the atoms that count as magnetic, so these energies aren't couplings between those atoms' spins. One rougher run, whose opposed spins are slight within the atomic spheres, ended 3.6 meV per magnetic atom above parallel spins, and isn't counted among the other states. So parallel spins may lead by less or not at all. The atoms that count as magnetic here are 2/3 of the La."]}}